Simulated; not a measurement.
{"formula": "Ga2SbAs", "space_group": "P-4m2", "property": "electric field gradients and quadrupole couplings", "method": {"name": "r²SCAN+rVV10", "program": "dft", "known_error": "In our tests on 74 crystals, 83 quadrupole couplings of various elements lay typically 10% from the measured ones, and within 25% four times in five, though small ones can be far off."}, "notes": ["The gradients are for atoms at rest. Vzz is the tensor's principal value of largest size. A coupling is the size of eQVzz/h, for the isotope's tabulated quadrupole moment Q (Stone, IAEA, INDC(NDS)-0833, 2021).", "Spin–orbit coupling is left out, which can move the gradients at and beside Sb. In our tests it moved some heavy elements' by next to nothing, and Bi's in Bi₂Se₃ by over half.", "The remaining notes are on the crystal's structure and ground state.", "The ground state's two gaps alone don't show whether spin–orbit coupling has inverted the bands.", "With spin–orbit coupling a gap in r²SCAN+rVV10 is usually too narrow, unless the bands are inverted, so it needn't be nearer the real one than the gap without."], "caution": "The crystal's structure or ground state is in some doubt; see the notes after the results.", "values": {"sites": {"Ga": {"Vzz_1e21_V_per_m2": -1.1, "asymmetry": 0.43, "isotope": "69Ga", "quadrupole_coupling_size_MHz": 4.55, "highest_NQR_line_MHz": 2.34}, "Sb": {"Vzz_1e21_V_per_m2": 3.07, "asymmetry": 0.0, "isotope": "121Sb", "quadrupole_coupling_size_MHz": 40.2, "highest_NQR_line_MHz": 12.1}, "As": {"Vzz_1e21_V_per_m2": -2.28, "asymmetry": 0.0, "Vzz_axis": "along c", "isotope": "75As", "quadrupole_coupling_size_MHz": 17.1, "highest_NQR_line_MHz": 8.57}}}, "structure": {"cell": {"a": 4.157, "c": 5.88}, "sites": [["Ga", "2g", 0, 0.5, 0.2672], ["Sb", "1a", 0, 0, 0], ["As", "1c", 0.5, 0.5, 0.5]], "relaxed_in": "r²SCAN+rVV10", "starting_structure": "an ordered model of a disordered alloy, made by putting other elements into a structure from the Materials Project or the Crystallography Open Database and relaxing it with the learned potential PET-OMat"}, "ground_state": {"method": "r²SCAN+rVV10", "program": "dft", "energy_above_hull_meV_per_atom": 35, "magnetic_order": "none"}, "notes_on_the_results": {"notes": ["By Löwdin's projections, As's p orbital along the axis of Vzz holds 1.21 electrons, and the two across it 1.18 each on average. These counts move charge from anions to cations, so they compare only between sites with like neighbours, and to about 0.03 electron. In our tests an imbalance of under 0.2 electron followed the gradient poorly.", "The remaining notes are on the crystal's structure and ground state.", "In r²SCAN+rVV10, a gap as narrow as this crystal's is often half the real one, or less."]}, "run_times": {"this_property": ["r²SCAN+rVV10 single point with electric field gradients (4 atoms, 392 k-points): 8 s on 4 vCPUs (AMD EPYC).", "r²SCAN+rVV10 single point (4 atoms, 392 k-points): 8 s on 4 vCPUs (AMD EPYC).", "Together these used 64 vCPU-seconds."]}}